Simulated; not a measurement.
{"formula": "C24H24MnN2O8", "space_group": "P-1", "property": "magnetic ordering temperature, exchange couplings and magnons", "method": {"name": "r²SCAN+rVV10 fit to collinear orders' energies, with a classical Monte Carlo", "program": "The DFT code and UppASD 6.0.2", "known_error": "On insulators in our tests, it came within a quarter of the measured ordering temperature for 8 of 17, and was mostly too high."}, "notes": ["These values belong to the calculated collinear order, which may well not be the real one, and another order would have others.", "The couplings are from the energies of collinear orders, with the relaxed crystal held. 14 runs were made, in cells of up to 118 atoms. The k-meshes have 12 to 16 points.", "The Curie–Weiss temperature is much rougher than an ordering temperature, and can have the wrong sign where couplings compete.", "With the same couplings, quantum spins S would have mean-field and Curie–Weiss temperatures (S + 1)/S times as large as these classical ones.", "For Cr, Mn, Fe and Ni, r²SCAN's couplings are about 1.2 to 2.2 times too strong (judging by Alaei et al., arXiv:2504.15764). Classical spins order too low, which partly hides that in the temperature.", "The remaining notes are on the crystal's structure and ground state.", "Without a U, the gap in r²SCAN+rVV10 of a compound with moments on an open d shell can be several times too narrow.", "r²SCAN+rVV10 can choose the wrong magnetic order, or give one to a crystal that really has none."], "caution": "Some of these results are doubtful; see the notes after them.", "structure": {"cell": {"a": 6.18, "b": 6.853, "c": 13.381, "alpha": 96.53, "beta": 96.31, "gamma": 112.64}, "sites": [["N", "2i", 0.1834, 0.1226, 0.1615], ["H", "2i", -0.0058, 0.6196, 0.3607], ["H", "2i", 0.013, 0.1097, 0.3899], ["H", "2i", 0.1427, 0.9567, 0.7922], ["H", "2i", 0.1096, 0.6686, 0.9222], ["H", "2i", 0.1621, 0.347, 0.9066], ["H", "2i", 0.157, 0.6849, 0.5437], ["H", "2i", 0.1516, 0.194, 0.5331], ["H", "2i", 0.2582, 0.7584, 0.0334], ["H", "2i", 0.2861, 0.7091, 0.69], ["H", "2i", 0.318, 0.2558, 0.7143], ["H", "2i", 0.3871, 0.2925, 0.916], ["H", "2i", 0.4741, 0.7904, 0.8683], ["Mn", "1a", 0, 0, 0], ["C", "2i", 0.0469, 0.0983, 0.2342], ["C", "2i", 0.1371, 0.1373, 0.3369], ["C", "2i", 0.1817, 0.6614, 0.3856], ["C", "2i", 0.2246, 0.6457, 0.2007], ["C", "2i", 0.2751, 0.699, 0.4883], ["C", "2i", 0.3269, 0.6799, 0.3115], ["C", "2i", 0.3391, 0.2311, 0.5544], ["C", "2i", 0.3818, 0.2064, 0.3699], ["C", "2i", 0.4183, 0.1916, 0.1916], ["C", "2i", 0.4317, 0.2661, 0.6571], ["C", "2i", 0.4776, 0.7652, 0.7068], ["C", "2i", 0.4825, 0.2461, 0.4791], ["O", "2i", -0.0007, 0.4429, 0.8238], ["O", "2i", 0.1968, 0.802, 0.9714], ["O", "2i", 0.2483, 0.2809, 0.9475], ["O", "2i", 0.3686, 0.7115, 0.1401]], "relaxed_in": "r²SCAN+rVV10", "starting_structure": "a measured one from the Crystallography Open Database"}, "values": {"curie_temperature_K": null}, "ground_state": {"method": "r²SCAN+rVV10", "program": "dft", "energy_above_hull_meV_per_atom": 146, "magnetic_order": "ferromagnetic", "kind_of_order_is_decided_in_this_method": false}, "notes_on_the_results": {"notes": ["The fit is too poor for any of the figures below to be given as a value. Such a misfit comes from couplings of more than two spins, from orbitals that are filled differently in different orders, or from longer couplings than could be fitted.", "They are fitted to E = −Σ J e·e over pairs of unit vectors, so a positive J favours parallel spins. There are 4 couplings, out to 13.4 Å, which take in those of longer bonds. The fit misses the energies by 0.02 meV per spin, where those energies span 0.17 meV per spin. The spins are Mn 5.0 μB, by the orders' net moments.", "The chief couplings in meV, each with the first atom's number of such neighbours: Mn–Mn −0.02 (2 at 6.18 Å), −0.04 (2 at 6.85 Å), −0.02 (2 at 7.25 Å), −0.02 (2 at 13.38 Å).", "All of one atom's couplings add up to: Mn −0.20 meV.", "Cooled in UppASD, the model ends in a spiral with a period of about 11 Å, 0.16 meV per spin below this order. In that state the Mn–Mn pairs at 6.85 Å that are parallel in this order have a mean cosine of −0.81, and the Mn–Mn pairs at 13.38 Å that are parallel in this order have a mean cosine of −1.00.", "In a classical Monte Carlo (UppASD) the cooled state orders at 0.26 K, against 0.47 K in mean field. That state isn't the collinear order that was calculated. The order's stiffness depends on distant couplings, which stand in for all longer ones, so the Monte Carlo's figure is rough. The Curie–Weiss temperature is −0.77 K for these classical spins.", "The remaining notes are on the crystal's structure and ground state.", "Its volume ends 6% smaller than in the measured structure from which it began. The calculation leaves out thermal and zero-point expansion.", "The magnetic order is undecided, since the lowest states are too close to rank with confidence."]}, "run_times": {"this_property": ["r²SCAN+rVV10 single point, 14 runs (118 atoms, spin-polarised): from 14 s to 32 s (both of those: 12 k-points) on 16 vCPUs (AMD EPYC), summing to 5.2 min.", "UppASD, classical Heisenberg Monte Carlo temperature scan with the model's ground state (1 spin and 4 couplings per cell, supercells of some thousands of spins): 24 s on 16 vCPUs (AMD EPYC).", "Together these used 89 vCPU-minutes."]}}